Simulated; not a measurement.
{"formula": "Ba2Y3Si2O8F5", "space_group": "Pba2", "property": "Seebeck coefficient against doping and temperature", "of": {"carriers": "electrons"}, "method": {"name": "Boltzmann equation at a constant relaxation time, on HSE06's bands with spin–orbit coupling, as our own script fitted them to its levels and r²SCAN's", "program": "The DFT code and BoltzTraP2 26.3.1", "known_error": "In our only tests with gaps over 1 eV in r²SCAN, on three oxides and TiCoSb, whose gaps reach 2.2 eV, it fell short of all 14 measured coefficients, typically by a third. Our checks add no k-points between the lines that a note describes, so a value can occasionally be off by several times what they show, above all where many bands cross near an edge, as in a supercell."}, "notes": ["Each mass is that of one parabolic band with as many electrons and the same conductivity or Seebeck coefficient.", "The values without an axis are for grains of all orientations side by side.", "While one sign of carrier conducts, the coefficient depends on how the relaxation time changes with energy, and not on its length. The second set of values has scattering in proportion to the density of states, which in doped crystals missed measurements by more, nearly always falling short, and sometimes had the wrong sign.", "The highest power factor is sought among the dopings of 10¹⁷ to 10²¹ per cm³ that give the coefficient the carriers' own sign, and leave the Fermi level within 0.5 eV of the gap.", "Doping only moves the Fermi level in the static crystal's bands, which is crude at 10²¹ per cm³. Phonon drag and polarons are left out, and whether the crystal can be so doped or so heated isn't calculated.", "The remaining notes are on the crystal's structure and ground state.", "The gap in r²SCAN is typically 20 to 30% too narrow, by our tests."], "caution": "Some of these results are doubtful; see the notes after them.", "structure": {"cell": {"a": 8.874, "b": 12.647, "c": 5.095}, "sites": [["Ba", "4c", 0.1414, 0.2945, 0], ["Y", "2a", 0, 0, 0.0042], ["Y", "4c", 0.1781, 0.5609, 0.444], ["Si", "4c", 0.0766, 0.8429, 0.4386], ["O", "4c", 0.0825, 0.8581, 0.7536], ["O", "4c", 0.0885, 0.1264, 0.3176], ["O", "4c", 0.1222, 0.7259, 0.3339], ["O", "4c", 0.1873, 0.9259, 0.2804], ["F", "2b", 0, 0.5, 0.1551], ["F", "4c", 0.0622, 0.4102, 0.6093], ["F", "4c", 0.2273, 0.0779, 0.8436]], "relaxed_in": "r²SCAN", "starting_structure": "a measured one from the Crystallography Open Database"}, "values": {"net_doping_per_cm3": [1e+18, 1e+19, 1e+20, 1e+21], "seebeck_coefficient_microvolt_per_K": {"300 K": [-414, -222, -74, null], "600 K": [-504, -308, -132, -11], "900 K": [-557, -360, -173, -26]}, "seebeck_coefficient_with_scattering_by_density_of_states_microvolt_per_K": {"300 K": [-368, -180, -45, null], "600 K": [-454, -259, -89, 37], "900 K": [-504, -307, -124, 27]}, "seebeck_coefficient_by_axis_microvolt_per_K": {"a": {"300 K": [-414, -223, -74, null], "600 K": [-505, -309, -133, -15], "900 K": [-559, -362, -176, -30]}, "b": {"300 K": [-414, -222, -74, null], "600 K": [-504, -309, -133, -14], "900 K": [-557, -360, -174, -30]}, "c": {"300 K": [-414, -222, -73, null], "600 K": [-503, -308, -131, -2], "900 K": [-554, -357, -170, -19]}}, "conductivity_over_relaxation_time_1e18_per_ohm_m_s": {"300 K": [0.051, 0.5, 4.7, null], "600 K": [0.048, 0.48, 4.6, 25], "900 K": [0.045, 0.45, 4.2, 22]}, "conductivity_over_relaxation_time_by_axis_1e18_per_ohm_m_s": {"a": {"300 K": [0.052, 0.52, 4.9, null], "600 K": [0.05, 0.5, 4.7, 29], "900 K": [0.046, 0.46, 4.4, 25]}, "b": {"300 K": [0.048, 0.47, 4.5, null], "600 K": [0.045, 0.45, 4.3, 24], "900 K": [0.042, 0.42, 4.0, 21]}, "c": {"300 K": [0.053, 0.52, 4.9, null], "600 K": [0.05, 0.49, 4.7, 23], "900 K": [0.046, 0.46, 4.3, 20]}}, "fermi_level_above_the_conduction_band_bottom_eV": {"300 K": [-0.06, 0.01, 0.14, null], "600 K": [-0.17, -0.05, 0.12, 0.5], "900 K": [-0.31, -0.13, 0.08, 0.46]}, "conductivity_mass_in_electron_masses": {"300 K": [0.55, 0.56, 0.59, null], "600 K": [0.58, 0.59, 0.62, 1.1], "900 K": [0.63, 0.63, 0.67, 1.3]}, "seebeck_mass_in_electron_masses": {"300 K": [0.54, 0.54, 0.55, null], "600 K": [0.54, 0.54, 0.55, 0.18], "900 K": [0.54, 0.55, 0.54, 0.29]}, "highest_power_factor_over_relaxation_time_1e10_W_per_m_K2_s": {"300 K": 3.0, "600 K": 8.0, "900 K": 13}, "doping_at_that_power_factor_per_cm3": {"300 K": 3e+19, "600 K": 9e+19, "900 K": 1e+20}, "seebeck_coefficient_at_that_power_factor_microvolt_per_K": {"300 K": -135, "600 K": -140, "900 K": -157}, "gap_of_these_bands_eV": 6.7}, "ground_state": {"method": "r²SCAN", "program": "dft", "energy_above_hull_meV_per_atom": 3, "magnetic_order": "none"}, "notes_on_the_results": {"notes": ["The bands are r²SCAN's, corrected by a fit to HSE06's own levels at 35 k-points. Near the edges the fit misses a point that is left out of it by about 1 meV, on average.", "The bands have a gap of 6.70 eV, against a gap of 5.63 eV in r²SCAN with spin–orbit coupling.", "The sums count the calculated bands' states within 1.2 eV of the band edges, with BoltzTraP2's limit on the Fermi function's argument (fd._FD_XMAX) set to 60. For the second set, our script finds the mean squared velocity at each energy in bins of 0.005 meV, on up to eight randomly shifted k-meshes.", "BoltzTraP2 interpolated the bands from 360 k-points that symmetry leaves distinct, and misses further points near the edges by about 1 meV. The crystal's lattice planes lie up to 12.6 Å apart, so each k-point near a band edge was put on a line of 16 across the zone, at right angles to those planes. As a check, the sums were repeated with lines of half as many, and with a Fourier series that is smoother from one line to the next, each time with other random shifts. That changes the given tables of Seebeck coefficients and conductivities by 5% or less, with a coefficient's size taken as at least 86 μV/K and at most 500.", "A null Seebeck coefficient at one doping is where the Fermi level would lie over 0.5 eV beyond the gap, which wasn't calculated."]}, "run_times": {"this_property": ["r²SCAN+SOC single point with band energies, 5 runs (40 atoms, 24 k-points): from 48 s (bands at 21 k-points) to 2.4 min (bands at 22 k-points) on 16 vCPUs, summing to 7.7 min.", "Gaussian-process model of a hybrid's correction to the bands, 3 runs: 1 to 2 s each on 4 vCPUs (AMD EPYC), summing to 5 s.", "HSE06+SOC single point with band energies, 5 runs (40 atoms, 8 k-points, bands at 6 k-points, light settings): 3.3 to 5.5 min each on 32 vCPUs (Intel Xeon), summing to 21 min.", "r²SCAN+SOC single point with band energies, 6 runs (40 atoms, 24 k-points): from 3.5 min to 10 min (both of those: bands at 47 k-points) on 16 vCPUs (Intel Xeon), summing to 36 min.", "BoltzTraP2, band interpolation and Boltzmann transport, 3 runs (40 atoms, 52 bands): from 34 s (195 irreducible k-points) to 46 s (360 irreducible k-points) on 4 vCPUs (AMD EPYC), summing to 2.0 min.", "Together these used 23 vCPU-hours."]}}